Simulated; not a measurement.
{"material": "amorphous SiO₂/largely crystalline HfO₂ with an oxide layer of 75% Sr and 25% Zr", "family": "dipole layers between amorphous silica and largely crystalline hafnia", "design": {"dopant": "Sr", "codopant": "Zr", "share": 25}, "added_cations_1e14_per_cm2": {"Sr": 5.44, "Zr": 1.81}, "method": "Learned potentials made this structure. NEP89 quenched the two films, and PET-MAD relaxed them, and then, with every mass set to 25 u, melted the middle of the stack at 5000 K, held it at 3200 K for 4.5 ps, cooled it to 1400 K in 9 ps and then to 100 K, and relaxed it. r²SCAN at 500 eV (PAW, Γ point, dipole correction) then relaxed it for up to 12 steps, towards 0.12 eV/Å. Atoms tagged 0 stayed where the potentials put them, and those tagged 2 moved as one body. The undoped stacks' and crystalline oxides' values were calculated beforehand in the DFT code, with the same PAW files. A threshold shift is the vacuum step of a blank, which is the same stack with a layer of HfO₂, less this stack's.", "check_against_measurements": "This method missed its check: for six elements, differences between mean shifts were 0.32 V off, where 0.25 was allowed and predicting no change gives 0.44. That supports a large change's direction, and not its size. The other quantities are unchecked. Measured with Sr alone, in other stacks: the most negative of five caps of unknown dose (Kirsch et al., Applied Physics Letters, 2008), whose shifts were 0.25 to 0.6 V in size (Sivasubramani et al., VLSI Symposium 2007). No measured shift was compared for Zr.", "limits": "There is no silicon channel, gate metal or fixed charge, and the layer was put at the interface by hand. The potentials have no explicit long-range electrostatics. PET-MAD's energies favour large dipoles more than r²SCAN's do, so it probably exaggerates differences between layers. The slab's free faces can set its gap. The melt's height is fixed by an assumed volume for each oxide, which the added thickness mostly repeats.", "note": "This is one small glass. Its step scatters from glass to glass by 0.6 to 1.2 V, depending on the layer, so only the mean of many is a prediction. A state's shares are as the DFT code divides it among the atoms, and another division would give other shares.", "zero_of_the_shifts": "The blank only adds HfO₂ to HfO₂, which should shift nothing, yet its vacuum step lies 0.26 ± 0.05 V from that of the stack with no layer, for an unknown cause. So the zero of these shifts is unsure by about that much, and those from the blank were mostly more negative than the measured ones.", "threshold_shift_of_all_cells_V": {"mean": -1.057, "standard_error": 0.075, "cells": 128, "mean_from_the_stack_with_no_layer": -0.793}, "r2SCAN": {"vacuum_step_hafnia_less_silica_eV": 0.207, "slab_gap_eV": 3.646, "highest_filled_state_shares": {"O": 0.94, "Si": 0.0, "Hf": 0.05, "Sr": 0.01, "Zr": 0.0}, "lowest_empty_state_shares": {"O": 0.7, "Si": 0.26, "Hf": 0.01, "Sr": 0.03, "Zr": 0.0}, "threshold_shift_V": -2.206, "largest_force_left_eV_per_angstrom": 0.17, "dopants": {"Sr": {"effective_coordination_number": 5.43, "oxygen_bond_angstrom": 2.495, "share_of_its_oxygens_on_Si": 0.29, "share_of_its_oxygens_on_Hf": 0.82}, "Zr": {"effective_coordination_number": 4.53, "oxygen_bond_angstrom": 2.031, "share_of_its_oxygens_on_Si": 0.2, "share_of_its_oxygens_on_Hf": 0.9}}, "Si_O_Si_bridges": 44, "oxygens_on_one_Si": 9, "O_O_bonds": 0}, "HSE06_on_that_structure": {"vacuum_step_hafnia_less_silica_eV": 0.115, "slab_gap_eV": 4.662}, "structure_from_the_learned_potentials": {"cell_angstrom": [10.5, 10.5, 29.0], "elements": "O O O O Si O O Si O O O Si O O Si O O Si O O O O O O O O O O Si O Si O Si O O Si O Si O O O O Si O Si O O Si O O Si Si Si O O Si O O O O O Si Si O Si Si O Si Si Si O O O O O O O O O O O Hf Hf O Hf Hf O O O O O O O O O O O O O Hf O Hf O Hf O O O Hf O O O O Hf O O O O O Hf O Hf O Hf Hf Hf Hf Hf Hf Hf Hf O O O Hf Hf O O Hf O O O Hf O Hf Sr Zr Sr Sr O Sr O O O Sr Zr O O Sr O O O O", "tags": "101111010100111100110011010010011000100010010101010101110000000101001001112111112221212111222121222222121211122211112212112111112122122222221112111111111111111111", "positions_angstrom": [[1.105, 1.791, 9.949], [8.316, 8.392, 5.414], [5.504, 3.39, 11.2], [1.944, 0.704, 12.256], [1.566, 2.088, 11.473], [9.192, 4.778, 12.186], [6.318, 6.711, 5.235], [4.116, 3.438, 10.294], [1.421, 1.264, 5.489], [6.094, 0.875, 10.54], [6.534, 1.057, 5.914], [5.37, 5.598, 5.927], [4.028, 9.924, 10.175], [4.106, 4.907, 9.558], [8.892, 8.973, 11.554], [0.206, 2.719, 12.107], [9.181, 1.003, 5.555], [1.27, 0.757, 8.786], [7.706, 9.246, 12.618], [8.014, 2.452, 11.631], [0.269, 9.429, 5.69], [5.67, 9.144, 5.722], [9.464, 7.494, 12.132], [3.28, 7.482, 9.181], [2.613, 5.385, 7.53], [7.172, 6.525, 11.99], [7.86, 4.992, 8.091], [8.038, 2.604, 7.272], [5.16, 8.107, 15.515], [3.978, 0.631, 5.69], [2.709, 4.539, 6.146], [9.064, 6.188, 9.981], [2.753, 8.862, 9.975], [3.137, 3.019, 6.443], [5.168, 0.045, 7.987], [8.206, 8.943, 8.314], [1.523, 9.696, 9.309], [0.126, 0.5, 6.073], [1.202, 4.577, 5.554], [2.591, 0.856, 7.859], [2.838, 3.112, 11.284], [9.595, 8.329, 7.735], [6.825, 8.054, 5.996], [3.902, 7.147, 15.944], [2.78, 1.459, 6.358], [4.245, 2.142, 9.318], [8.992, 4.563, 5.752], [8.661, 6.186, 11.556], [10.44, 6.802, 5.761], [5.981, 1.569, 13.111], [10.389, 5.257, 6.234], [1.249, 9.674, 12.445], [3.793, 6.082, 8.371], [10.266, 9.853, 11.747], [9.498, 3.629, 9.845], [6.433, 2.063, 11.679], [3.939, 5.173, 5.258], [8.042, 10.459, 7.748], [7.034, 8.044, 7.625], [0.086, 0.824, 7.685], [4.993, 6.322, 7.327], [9.786, 8.22, 6.12], [7.77, 4.099, 6.742], [8.356, 8.99, 9.97], [9.235, 4.966, 8.961], [4.881, 0.639, 9.45], [6.305, 4.276, 6.083], [5.329, 0.082, 6.364], [9.349, 3.353, 11.44], [7.97, 1.132, 6.637], [10.423, 5.112, 7.869], [2.259, 8.672, 11.537], [1.778, 3.332, 19.398], [1.848, 7.315, 19.771], [5.661, 7.1, 23.711], [9.887, 7.106, 20.006], [6.986, 3.64, 19.963], [7.287, 1.71, 18.386], [4.874, 0.148, 20.04], [2.047, 5.493, 18.094], [8.424, 1.848, 21.948], [1.704, 8.845, 23.337], [4.29, 0.097, 22.238], [4.547, 2.15, 17.878], [9.538, 3.599, 22.238], [5.892, 5.411, 19.669], [5.702, 5.343, 21.755], [9.775, 3.602, 20.134], [4.693, 8.576, 18.066], [7.373, 9.488, 18.676], [8.103, 7.095, 23.763], [2.852, 0.096, 23.762], [3.175, 5.347, 21.949], [3.047, 5.279, 13.47], [0.411, 7.098, 23.709], [4.44, 3.637, 20.069], [5.661, 3.596, 23.712], [0.454, 8.845, 21.752], [2.852, 3.596, 23.765], [1.703, 5.346, 23.337], [8.103, 0.096, 23.761], [6.956, 8.845, 23.338], [7.66, 5.617, 14.448], [1.704, 1.844, 23.337], [9.839, 5.074, 18.01], [0.452, 5.347, 21.751], [9.767, 0.078, 20.076], [0.657, 8.932, 19.468], [4.432, 7.01, 20.115], [3.175, 1.848, 21.948], [8.426, 8.846, 21.948], [8.423, 5.347, 21.947], [8.402, 3.553, 18.495], [9.925, 2.009, 17.991], [7.913, 3.536, 16.354], [1.741, 0.186, 19.271], [8.102, 3.598, 23.765], [5.702, 1.838, 21.755], [3.285, 7.118, 18.336], [0.451, 1.837, 21.753], [3.051, 5.342, 15.315], [4.922, 9.71, 15.45], [6.954, 1.844, 23.339], [5.857, 8.761, 19.659], [7.693, 7.548, 14.08], [0.581, 5.448, 19.559], [3.265, 3.764, 18.149], [0.545, 1.767, 19.67], [4.289, 3.598, 22.241], [5.686, 1.999, 19.601], [2.852, 7.096, 23.762], [5.703, 8.844, 21.755], [2.434, 3.625, 16.271], [9.54, 0.097, 22.236], [6.955, 5.346, 23.339], [3.175, 8.846, 21.948], [0.412, 3.598, 23.707], [4.29, 7.098, 22.238], [5.662, 0.097, 23.711], [0.411, 0.097, 23.709], [10.079, 9.115, 17.718], [8.71, 0.226, 17.853], [6.948, 7.08, 19.867], [9.54, 7.097, 22.236], [6.378, 1.558, 15.694], [6.656, 5.117, 16.106], [8.429, 7.333, 17.99], [10.432, 4.1, 15.908], [9.258, 7.876, 15.278], [5.301, 5.314, 12.886], [1.158, 6.3, 15.489], [5.569, 7.735, 13.911], [8.236, 0.272, 16.041], [3.441, 10.479, 17.504], [0.673, 8.168, 15.727], [5.037, 4.476, 15.242], [4.588, 5.373, 17.998], [5.204, 9.795, 12.732], [7.198, 5.239, 18.07], [6.596, 7.439, 16.077], [1.951, 8.465, 17.401], [1.25, 9.205, 13.984]]}, "structure_after_r2SCAN": {"cell_angstrom": [10.5, 10.5, 29.0], "elements": "O O O O Si O O Si O O O Si O O Si O O Si O O O O O O O O O O Si O Si O Si O O Si O Si O O O O Si O Si O O Si O O Si Si Si O O Si O O O O O Si Si O Si Si O Si Si Si O O O O O O O O O O O Hf Hf O Hf Hf O O O O O O O O O O O O O Hf O Hf O Hf O O O Hf O O O O Hf O O O O O Hf O Hf O Hf Hf Hf Hf Hf Hf Hf Hf O O O Hf Hf O O Hf O O O Hf O Hf Sr Zr Sr Sr O Sr O O O Sr Zr O O Sr O O O O", "tags": "101111010100111100110011010010011000100010010101010101110000000101001001112111112221212111222121222222121211122211112212112111112122122222221112111111111111111111", "positions_angstrom": [[1.093, 1.846, 9.897], [8.316, 8.392, 5.414], [5.534, 3.463, 11.103], [1.936, 0.806, 12.158], [1.542, 2.202, 11.412], [9.071, 4.879, 12.136], [6.318, 6.711, 5.235], [4.123, 3.475, 10.262], [1.421, 1.264, 5.489], [6.108, 0.956, 10.436], [6.534, 1.057, 5.914], [5.37, 5.598, 5.927], [3.972, 10.001, 10.124], [4.117, 4.955, 9.552], [8.852, 9.08, 11.488], [0.198, 2.855, 12.066], [9.181, 1.003, 5.555], [1.27, 0.757, 8.786], [7.67, 9.452, 12.498], [7.997, 2.482, 11.66], [0.269, 9.429, 5.69], [5.67, 9.144, 5.722], [9.408, 7.61, 12.071], [3.287, 7.509, 9.156], [2.613, 5.385, 7.53], [7.101, 6.738, 11.552], [7.86, 4.992, 8.091], [8.038, 2.604, 7.272], [4.936, 8.406, 15.475], [3.978, 0.631, 5.69], [2.709, 4.539, 6.146], [9.202, 6.226, 9.93], [2.74, 8.89, 9.932], [3.137, 3.019, 6.443], [5.168, 0.045, 7.987], [8.206, 8.943, 8.314], [1.493, 9.694, 9.263], [0.126, 0.5, 6.073], [1.202, 4.577, 5.554], [2.591, 0.856, 7.859], [2.839, 3.174, 11.234], [9.595, 8.329, 7.735], [6.825, 8.054, 5.996], [3.646, 7.354, 15.56], [2.78, 1.459, 6.358], [4.216, 2.194, 9.265], [8.992, 4.563, 5.752], [8.616, 6.315, 11.45], [10.44, 6.802, 5.761], [5.814, 1.63, 12.968], [10.389, 5.257, 6.234], [1.191, 9.804, 12.302], [3.793, 6.082, 8.371], [10.235, 9.97, 11.582], [9.44, 3.628, 9.836], [6.411, 2.117, 11.604], [3.939, 5.173, 5.258], [8.042, 10.459, 7.748], [7.034, 8.044, 7.625], [0.086, 0.824, 7.685], [4.993, 6.322, 7.327], [9.786, 8.22, 6.12], [7.77, 4.099, 6.742], [8.329, 9.036, 9.923], [9.235, 4.966, 8.961], [4.862, 0.696, 9.415], [6.305, 4.276, 6.083], [5.329, 0.082, 6.364], [9.29, 3.434, 11.439], [7.97, 1.132, 6.637], [10.423, 5.112, 7.869], [2.235, 8.764, 11.494], [1.637, 3.478, 18.812], [1.66, 7.512, 19.295], [5.45, 7.354, 23.175], [9.704, 7.336, 19.504], [6.809, 3.862, 19.463], [7.124, 1.922, 17.903], [4.667, 0.366, 19.441], [1.913, 5.698, 17.641], [8.213, 2.103, 21.412], [1.493, 9.1, 22.801], [4.079, 0.351, 21.702], [4.414, 2.398, 17.332], [9.327, 3.853, 21.702], [5.724, 5.633, 19.16], [5.491, 5.598, 21.219], [9.61, 3.846, 19.599], [4.646, 8.709, 17.353], [7.205, 9.713, 18.208], [7.892, 7.349, 23.227], [2.64, 0.351, 23.226], [2.964, 5.601, 21.414], [2.905, 5.65, 12.911], [0.2, 7.353, 23.173], [4.257, 3.889, 19.526], [5.45, 3.85, 23.177], [0.243, 9.099, 21.216], [2.641, 3.85, 23.229], [1.492, 5.6, 22.801], [7.892, 0.35, 23.225], [6.745, 9.1, 22.802], [7.391, 5.922, 14.067], [1.493, 2.098, 22.801], [9.694, 5.305, 17.49], [0.241, 5.601, 21.215], [9.566, 0.328, 19.546], [0.507, 9.166, 19.023], [4.248, 7.301, 19.548], [2.964, 2.102, 21.413], [8.215, 9.1, 21.412], [8.212, 5.602, 21.411], [8.232, 3.775, 17.991], [9.736, 2.231, 17.45], [7.683, 3.78, 15.878], [1.564, 0.419, 18.847], [7.892, 3.852, 23.229], [5.491, 2.093, 21.219], [3.097, 7.31, 17.832], [0.24, 2.092, 21.217], [2.861, 5.606, 14.76], [4.669, 10.01, 15.156], [6.744, 2.099, 22.803], [5.682, 8.983, 19.129], [7.465, 7.888, 13.932], [0.398, 5.691, 19.062], [3.103, 3.984, 17.587], [0.347, 2.004, 19.152], [4.078, 3.852, 21.705], [5.51, 2.247, 19.09], [2.641, 7.35, 23.227], [5.492, 9.098, 21.219], [2.237, 3.879, 15.722], [9.329, 0.352, 21.7], [6.744, 5.6, 22.803], [2.964, 9.101, 21.412], [0.2, 3.853, 23.171], [4.079, 7.353, 21.702], [5.451, 0.352, 23.175], [0.2, 0.351, 23.173], [9.935, 9.338, 17.265], [8.546, 0.432, 17.367], [6.754, 7.322, 19.398], [9.329, 7.351, 21.7], [6.17, 1.771, 15.383], [6.396, 5.354, 15.706], [8.279, 7.546, 17.563], [10.22, 4.364, 15.366], [9.08, 8.0, 15.077], [5.219, 5.682, 12.489], [0.981, 6.505, 15.074], [5.382, 8.034, 13.747], [8.004, 0.364, 15.575], [3.256, 10.756, 17.126], [0.486, 8.354, 15.459], [4.813, 4.732, 14.745], [4.48, 5.575, 17.448], [4.732, 10.007, 12.704], [7.073, 5.473, 17.628], [6.418, 7.654, 15.833], [1.816, 8.742, 17.045], [1.159, 9.427, 13.847]]}, "run_times": ["melt and quench of 2 cells with the learned potential PET-MAD, 64 runs (162 atoms): 3,407 to 6,170 s each on 4 vCPUs (AMD EPYC).", "r²SCAN relaxation, 128 runs (162 atoms): 111 to 1,262 s each on 16 vCPUs (AMD EPYC, Intel Xeon).", "HSE06 single point, 4 runs (162 atoms): 439 to 702 s each on 16 vCPUs (AMD EPYC)."]}